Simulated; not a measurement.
{"formula": "MoSe2", "space_group": "R3m", "property": "second-order optical susceptibility", "method": {"name": "r²SCAN perturbation theory to third order, for the electrons at low frequency with the ions held, on the structure from r²SCAN+rVV10", "program": "The DFT code for the response and 0.2.0 for the crystal's structure, with our own scripts for the figures over directions", "known_error": "In our tests on CdTe, ZnGeP₂, GaAs and ZnO, whose gaps in r²SCAN are under 1.5 eV, the largest entries were 1.2, 1.2, 1.35 and 3.2 times those measured with infrared light (ZnO's by Zu et al., arXiv:2304.14532), and a smaller entry was far rougher."}, "notes": ["The response has local fields but no excitons, and keeps r²SCAN's own gap, which is about 1.2 eV on its k-mesh, though a mesh can miss the band edges.", "d is half of χ⁽²⁾, in Voigt's notation with x along a and z along c. Symmetry, and Kleinman's at low frequency, gives the entries that aren't listed, and all change sign in the inverted crystal.", "A powder's d is Kurtz and Perry's root mean square over orientations, which ignores phase matching. The largest d is a size, without its sign."], "caution": "The crystal's structure or ground state is in some doubt; see the notes after the results.", "values": {"powder_d_pm_per_V": 9.91, "largest_d_with_pump_and_harmonic_polarised_alike_pm_per_V": 19.2, "light_polarised_for_that_d": "along c", "d_pm_per_V": {"d33": -19.2, "d31": -3.53, "d22": 2.54}, "refractive_indices_for_light_polarised": {"across c": 4.009, "along c": 2.62}, "miller_ratio_pm_per_V": 0.006}, "measured": ["Measured on MoSe2 (layered, uniaxial, P63/mmc): refractive index 4.21 (at 1550 nm, in the basal plane, spectroscopic ellipsometry).", "Measured on MoSe2 (P63/mmc): refractive index 4.22.", "Measured on MoSe2 (2H, P63/mmc): refractive index 4.22 (single crystal, in the basal plane, 77 K, long-wavelength limit, n-type).", "Measured on MoSe2 (2H, P63/mmc): refractive index 4.93 (at 590 nm, Kramers-Kronig reflectivity)."], "structure": {"cell": {"a": 3.308, "c": 19.604}, "sites": [["Mo", "3a", 0, 0, 0], ["Se", "3a", 0, 0, 0.2489], ["Se", "3a", 0, 0, 0.4178]], "relaxed_in": "r²SCAN+rVV10", "starting_structure": "a calculated one from the Open Quantum Materials Database"}, "ground_state": {"method": "r²SCAN+rVV10", "program": "dft", "energy_above_hull_meV_per_atom": 0, "magnetic_order": "none"}, "notes_on_the_results": {"notes": ["Miller's ratio is the powder's d over the cube of the mean linear susceptibility. The run bounds its own numerical error at 0.05 pm/V in an entry of d, which leaves out the errors of the cutoff and the PAW data.", "The structure was relaxed with older ones.", "The remaining notes are on the crystal's structure and ground state.", "At its size, the gap in r²SCAN+rVV10 is typically 20 to 40% too narrow, by our tests, and can be under half the real one."]}, "run_times": {"this_property": ["r²SCAN DFPT Raman tensors and χ⁽²⁾ with their ground state (3 atoms, 7×7×7 k-mesh, further k-points of its own for the field's response): 2.8 min on 16 vCPUs (Intel Xeon)."]}}